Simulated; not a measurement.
{"formula": "Rb2Hg3UBr6", "space_group": "C2/m", "property": "band gap", "method": {"name": "HSE06, without phonons or spin–orbit coupling", "program": "dft", "known_error": "We have no test on such magnets, and in our tests on four magnetic dioxides of actinides HSE06 missed the measured gap by 0.3 eV on average."}, "notes": ["The least direct gap is taken within one spin.", "Spin–orbit coupling, which is left out, splits the 5f bands of uranium, and may change this gap markedly.", "HSE06 with spin–orbit coupling isn't set up here for magnets.", "Coordinates of k are in the reciprocal axes of the conventional cell.", "The remaining notes are on the crystal's structure and ground state.", "A partly filled 5f shell has several states in r²SCAN, and a calculation can end in one that is up to 0.1 eV per atom above the lowest, with another gap and another ranking of the magnetic orders.", "The ground state's moments on uranium are the spins alone, without the orbital moments that spin–orbit coupling brings. The real moments on uranium, and their order, may be quite different, or they may vanish.", "r²SCAN puts the filled 5f levels of uranium too high and the empty ones too low, so the real gap may be much wider than r²SCAN's, as it was by 1.5 to 2 eV in our tests of three dioxides. Spin–orbit coupling, which is left out, splits the 5f bands of uranium, and may change the band gap markedly.", "r²SCAN+rVV10 can choose the wrong magnetic order, or give one to a crystal that really has none."], "caution": "The crystal's structure or ground state is in some doubt; see the notes after the results.", "values": {"band_gap_eV": 1.76, "gap_type": "between opposite spins", "valence_top_at": "zone-boundary point k = (0.5, 0.5, 0)", "conduction_bottom_at": "zone-boundary point k = (0, 0, 0.5)", "least_direct_gap_eV": 1.78, "least_direct_gap_at": "zone-boundary point k = (0, 0, 0.5)", "band_gap_with_spin_orbit_eV": null}, "structure": {"cell": {"a": 8.831, "b": 13.932, "c": 7.584, "beta": 101.75}, "sites": [["Rb", "4g", 0, 0.1538, 0], ["Hg", "2c", 0, 0, 0.5], ["Hg", "4h", 0, 0.2393, 0.5], ["U", "2b", 0, 0.5, 0], ["Br", "4i", 0.2917, 0, 0.2361], ["Br", "8j", 0.1818, 0.3585, 0.1947]], "relaxed_in": "r²SCAN+rVV10", "starting_structure": "a calculated one from the Alexandria database"}, "ground_state": {"method": "r²SCAN+rVV10", "program": "dft", "energy_above_hull_meV_per_atom": 138, "band_gap_eV": 0.74, "band_gap_with_spin_orbit_eV": null, "magnetic_order": "ferromagnetic", "kind_of_order_is_decided_in_this_method": false}, "notes_on_the_results": {"notes": ["The valence top is in the minority spin, and the conduction bottom in the other.", "HSE06 was started in more than one way, since it can stay in whichever state of an open shell it begins with.", "The run that is given began from a filling of the orbitals that a search in PBEsol+U had found, with a U on the d or f orbitals in its semilocal first stage alone.", "It ends 1.3 meV per atom below the state that HSE06 reaches from r²SCAN+rVV10's moments alone, on the same structure.", "The remaining notes are on the crystal's structure and ground state.", "The crystal's relaxation moved far from the starting structure.", "The crystal's strongest bonds, judged by their lengths, formed layers before its relaxation, and now form a three-dimensional network.", "The magnetic order is undecided, since the orders that were compared may have ended in different structures or states.", "The electrons can settle in several states here, whose bands differ. The runs for r²SCAN+rVV10's bands were checked against the state that gives the energy, by their energy and their gap on its k-mesh.", "A further r²SCAN+rVV10 start on the same structure and k-points, with the DFT code's light search for a lower state, ended at the same energy. That search tries few states, and is no full test of this one's stability, so there may be a lower one, with other bands.", "The r²SCAN+rVV10 runs with spin–orbit coupling give no gap here, since they weren't set up from these bands."]}, "run_times": {"this_property": ["HSE06 single point with band energies, with its SCF unconverged (12 atoms, 3×3×3 k-mesh, bands at 6 k-points, spin-polarised): 3.7 min on 16 vCPUs (Intel Xeon).", "HSE06 single point with band energies (12 atoms, 3×3×3 k-mesh, bands at 6 k-points, spin-polarised): 11 min on 16 vCPUs (Intel Xeon).", "HSE06 single point with band energies (12 atoms, 3×3×3 k-mesh, bands at 6 k-points, spin-polarised): 13 min on 32 vCPUs (Intel Xeon).", "PBEsol+U single point, 2 runs (12 atoms, 8 k-points, spin-polarised): 14 s to 2.9 min each on 4 vCPUs (Intel Xeon).", "PBEsol+U search for the lowest filling of the orbitals (12 atoms, 8 k-points, spin-polarised, light settings): 3.4 min on 4 vCPUs (Intel Xeon).", "Together these used 11 vCPU-hours."]}}